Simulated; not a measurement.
{"formula": "LaRhZn4", "space_group": "F-43m", "property": "relaxed structure and formation energy", "method": {"name": "r²SCAN", "program": "dft", "known_error": "On alloys and other crystals with few anions or none in our tests, it missed measured formation enthalpies by 0.05 eV per atom and volumes by 1.5% on average. Its competing phases and elements may have used any of our builds. Put on one zero, their energies agreed within 0.13 meV per atom in nine of ten, but about one magnetic run in fifty ended in another state."}, "notes": ["A learned potential took the relaxation's first steps, and DFT finished it. No distortion of lower symmetry was looked for, except any that an order of spins or orbitals brings, so the crystal may be unstable against one.", "The hull is built from a list of measured and predicted phases of these elements, in the same method. Most of those were relaxed by a learned potential and then loosely by DFT, which in a few left the potential's cell as it was.", "In our tests the cohesive energies of 22 transition metals missed by 0.4 eV per atom on average, and a compound carries its elements' errors in proportion.", "The formation energy is relative to double hcp La, fcc Rh and hcp Zn.", "Our list of phases has no other structure of this formula, so none was compared.", "In an intermetallic compound, boride, carbide or silicide of a transition metal, the gap in r²SCAN can be too wide as well as too narrow."], "caution": "Some of these results are doubtful; see the notes after them.", "structure": {"cell": {"a": 7.385}, "sites": [["La", "4a", 0, 0, 0], ["Rh", "4c", 0.25, 0.25, 0.25], ["Zn", "16e", 0.6226, 0.6226, 0.6226]], "relaxed_in": "r²SCAN", "before_relaxation": {"source": "a calculated one from the Alexandria database", "space_group": "F-43m", "cell": {"a": 7.456}, "sites": [["La", "4a", 0, 0, 0], ["Rh", "4c", 0.25, 0.25, 0.25], ["Zn", "16e", 0.6229, 0.6229, 0.6229]]}}, "values": {"formation_energy_eV_per_atom": -0.392, "energy_above_hull_meV_per_atom": 107, "cohesive_energy_eV_per_atom": 2.93, "band_gap_eV": 0.36, "gap_is_direct": false, "least_direct_gap_eV": 0.76, "density_g_per_cm3": 8.3, "volume_Å3_per_atom": 16.78, "magnetic_order": "none", "dimensions_of_bonding": 3, "is_polar": false, "nearest_neighbours_Å": {"Zn–Zn": 2.56, "Rh–Zn": 3.06, "La–Zn": 3.07}, "neighbours": {"La": "12 Zn at 3.07 Å and 4 Rh at 3.20 Å", "Rh": "12 Zn at 3.06 Å and 4 La at 3.20 Å", "Zn": "6 Zn (3 at 2.56 and 3 at 2.66 Å), 3 Rh at 3.06 Å and 3 La at 3.07 Å [icosahedron]"}, "lowest_mixture_of_other_formulas": [{"formula": "LaRh2Zn3", "space_group": "P6/mmm", "share_of_atoms": 0.5, "formation_energy_eV_per_atom": -0.65, "structure_is_from": "our own calculations"}, {"formula": "LaZn4", "space_group": "Cmcm", "share_of_atoms": 0.292, "formation_energy_eV_per_atom": -0.372, "structure_is_from": "the Materials Project"}, {"formula": "La3Zn22", "space_group": "I4_1/amd", "share_of_atoms": 0.208, "formation_energy_eV_per_atom": -0.314, "structure_is_from": "the Materials Project"}], "energy_above_that_mixture_meV_per_atom": 107}, "notes_on_the_results": {"notes": ["With a gap as narrow as this crystal's, r²SCAN can put the wrong valley lowest, as it does in Ge.", "No moments survive from a start with parallel spins.", "The band gap is indirect, from W to a point near k = (0.35, 0.35, 0). The least direct gap lies at W. Here k is in the reciprocal axes of the conventional cell."]}, "run_times": {"relaxation_and_ground_state": ["The learned potential PET-MAD, first guess at the structure, which DFT may not use (6 atoms): 16 s on 4 vCPUs (AMD EPYC).", "r²SCAN single point, 3 runs (6 atoms): from 6 s (7×7×7 k-mesh) to 7 s (8×8×8 k-mesh) on 4 vCPUs (Intel Xeon), summing to 20 s.", "r²SCAN relaxation (6 atoms, 6×6×6 k-mesh, 4 steps): 6 s on 4 vCPUs (Intel Xeon).", "r²SCAN single point with band energies, 3 runs (6 atoms, 6×6×6 k-mesh): from 6 s (bands at 11 k-points) to 11 s (bands at 53 k-points) on 4 vCPUs (Intel Xeon), summing to 26 s.", "Together these used 4.5 vCPU-minutes."]}}